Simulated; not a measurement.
{"formula": "InCrS3", "space_group": "Cmc2_1", "property": "band gap and magnetic moments under pressure", "method": {"name": "r²SCAN+rVV10, from cells of slightly less and more volume with the shape and atoms relaxed, at 0 K", "program": "dft", "known_error": "In our tests of r²SCAN on nine mostly stiff crystals without moments, the gap's dE/d ln V was on average 1.0 eV from the measured one and its dE/dP 7 meV per GPa, though a soft crystal's error per GPa can be many times that, and those tests say nothing of a magnet's slopes."}, "notes": ["Its molecules, chains or layers are only weakly bound to one another, so the modulus, and any slope per GPa, is rough.", "The remaining notes are on the crystal's structure and ground state.", "Without a U, the gap in r²SCAN+rVV10 of a compound with moments on an open d shell can be several times too narrow.", "r²SCAN+rVV10 can choose the wrong magnetic order, or give one to a crystal that really has none."], "structure": {"cell": {"a": 3.737, "b": 17.846, "c": 6.153}, "sites": [["In", "4a", 0, 0.1178, 0], ["Cr", "4a", 0, 0.3276, 0.0499], ["S", "4a", 0, 0.1069, 0.3892], ["S", "4a", 0, 0.2337, 0.7544], ["S", "4a", 0, 0.435, 0.2948]], "relaxed_in": "r²SCAN+rVV10", "starting_structure": "a calculated one from the Alexandria database"}, "values": {"gap_slope_with_pressure_meV_per_GPa": -52.5, "gap_slope_with_log_volume_eV": 2.05, "least_direct_gap_slope_with_log_volume_eV": 1.6, "log_moment_slope_with_log_volume": 0.2, "hydrostatic_bulk_modulus_GPa": 39.0}, "ground_state": {"method": "r²SCAN+rVV10", "program": "dft", "energy_above_hull_meV_per_atom": 69, "band_gap_eV": 1.33, "magnetic_order": "antiferromagnetic"}, "notes_on_the_results": {"notes": ["With 2% less and more volume (steps of 0.02 in ln V), and the shape and atoms relaxed, in the same magnetic order, the pressure changes by +0.87 and −0.69 GPa, which is a bulk modulus of 39.0 GPa. Each 1% of volume changes a by 0.13%, b by 0.76% and c by 0.11%.", "The r²SCAN+rVV10 gap changes by −40 meV when squeezed and by +42 meV when stretched, so dE/d ln V is 2.05 eV and dE/dP is −52.5 meV per GPa.", "The least direct gap changes by −29 meV when squeezed and by +35 meV when stretched, so its dE/d ln V is 1.60 eV and its dE/dP is −41.0 meV per GPa.", "The integral of the spin density's size, which is 0.70 μB per atom, changes by −0.43% when squeezed and by +0.39% when stretched, so d ln m/d ln V is 0.20."]}, "run_times": {"this_property": ["r²SCAN+rVV10 relaxation in a fixed cell, 7 runs (20 atoms, 120 k-points, spin-polarised): from 33 s (2 steps) to 67 s (4 steps) on 16 vCPUs (AMD EPYC), summing to 6.2 min.", "r²SCAN+rVV10 single point with band energies, 3 runs (20 atoms, 120 k-points, bands at 38 k-points, spin-polarised): 28 to 36 s each on 16 vCPUs (AMD EPYC), summing to 95 s.", "Together these used 2.1 vCPU-hours."]}}